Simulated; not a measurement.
{"series": "dissociative adsorption, as the crystal changes (reaction: SiCl₄(g) → SiCl₃* + Cl*; face: (001)-2×1; cover of the other sites: none; site: whichever two nearby dimer atoms give the lowest path)", "what_changes": "the crystal", "about": "These values are gathered from the members' own records, and the series may have further members that aren't given here. A pair of members is compared in the methods that have both. The methods disagree on it if two put it in opposite orders, each by more than any stated margin, and it's otherwise too close to tell if one is within that margin. Signs are counted likewise. A percentage is null where the mean size is within the margin. Agreement between methods doesn't show that they're right.", "quantities": [{"quantity": "the barrier from the lowest earlier minimum on the surface to the saddle, in eV", "methods_and_checks": ["Plane-wave PAW DFT on slabs in the DFT code, with no zero-point terms. A learned potential proposed the structures, r²SCAN+rVV10 converged them, and any other method is a single point on those. This sort of step missed our check against measurements. Against 3 measured activation energies of hydrides' and HCl's sticking on Si(001) and Ge(001), with zero-point terms added and the lowest of our mechanisms for each, r²SCAN+rVV10 was off by 0.33 eV on average (98% of their mean size), and too low in each. On the same structures the error was 0.26 eV (77%) in HSE06-D3(BJ), 0.21 eV (62%) in rev-vdW-DF2, 0.19 eV (57%) in RPBE. An apparent activation energy of sticking is only a rough measure of the saddle's energy from the gas. RPBE has no dispersion term, so can put a state that dispersion binds, as it does a large adsorbed molecule, far too high. The methods' agreement is therefore also counted without it."], "members": [{"member": "Ge, at whichever two nearby dimer atoms give the lowest path (bare Ge and bare Ge)", "note": "Its own record lists a doubt.", "r²SCAN+rVV10": 0.41, "HSE06-D3(BJ)": 0.41, "rev-vdW-DF2": 0.39, "RPBE": 0.61}, {"member": "Si, at whichever two nearby dimer atoms give the lowest path (bare Si and bare Si)", "r²SCAN+rVV10": 0.28, "HSE06-D3(BJ)": 0.28, "rev-vdW-DF2": 0.28, "RPBE": 0.32}], "agreement": {"margin": 0.03, "all methods but RPBE": {"on_each_member's_sign": {"agree": 2, "disagree": 0}, "on_each_pair's_order": {"agree": 1, "disagree": 0}}, "all methods": {"on_each_member's_sign": {"agree": 2, "disagree": 0}, "on_each_pair's_order": {"agree": 1, "disagree": 0}}, "HSE06-D3(BJ) against r²SCAN+rVV10": {"on_each_member's_sign": {"agree": 2, "disagree": 0}, "on_each_pair's_order": {"agree": 1, "disagree": 0}, "mean_difference": 0.0, "mean_absolute_difference_as_percent_of_the_mean_size": 0.0, "mean_absolute_difference_in_changes_between_members_as_percent_of_their_mean_size": 0.0}, "rev-vdW-DF2 against r²SCAN+rVV10": {"on_each_member's_sign": {"agree": 2, "disagree": 0}, "on_each_pair's_order": {"agree": 1, "disagree": 0}, "mean_difference": -0.01, "mean_absolute_difference_as_percent_of_the_mean_size": 2.9, "mean_absolute_difference_in_changes_between_members_as_percent_of_their_mean_size": 15.4}, "RPBE against r²SCAN+rVV10": {"on_each_member's_sign": {"agree": 2, "disagree": 0}, "on_each_pair's_order": {"agree": 1, "disagree": 0}, "mean_difference": 0.12, "mean_absolute_difference_as_percent_of_the_mean_size": 34.8, "mean_absolute_difference_in_changes_between_members_as_percent_of_their_mean_size": 123.1}}}, {"quantity": "the largest rise on the whole way from the reactants to the products, any desorption included, in eV", "methods_and_checks": ["Plane-wave PAW DFT on slabs in the DFT code, with no zero-point terms. A learned potential proposed the structures, r²SCAN+rVV10 converged them, and any other method is a single point on those. This sort of step missed our check against measurements. Against 3 measured activation energies of hydrides' and HCl's sticking on Si(001) and Ge(001), with zero-point terms added and the lowest of our mechanisms for each, r²SCAN+rVV10 was off by 0.33 eV on average (98% of their mean size), and too low in each. On the same structures the error was 0.26 eV (77%) in HSE06-D3(BJ), 0.21 eV (62%) in rev-vdW-DF2, 0.19 eV (57%) in RPBE. An apparent activation energy of sticking is only a rough measure of the saddle's energy from the gas. RPBE has no dispersion term, so can put a state that dispersion binds, as it does a large adsorbed molecule, far too high. The methods' agreement is therefore also counted without it."], "members": [{"member": "Ge, at whichever two nearby dimer atoms give the lowest path (bare Ge and bare Ge)", "note": "Its own record lists a doubt.", "r²SCAN+rVV10": 0.41, "HSE06-D3(BJ)": 0.41, "rev-vdW-DF2": 0.39, "RPBE": 0.89}, {"member": "Si, at whichever two nearby dimer atoms give the lowest path (bare Si and bare Si)", "r²SCAN+rVV10": 0.28, "HSE06-D3(BJ)": 0.28, "rev-vdW-DF2": 0.28, "RPBE": 0.57}], "agreement": {"margin": 0.03, "all methods but RPBE": {"on_each_member's_sign": {"agree": 2, "disagree": 0}, "on_each_pair's_order": {"agree": 1, "disagree": 0}}, "all methods": {"on_each_member's_sign": {"agree": 2, "disagree": 0}, "on_each_pair's_order": {"agree": 1, "disagree": 0}}, "HSE06-D3(BJ) against r²SCAN+rVV10": {"on_each_member's_sign": {"agree": 2, "disagree": 0}, "on_each_pair's_order": {"agree": 1, "disagree": 0}, "mean_difference": 0.0, "mean_absolute_difference_as_percent_of_the_mean_size": 0.0, "mean_absolute_difference_in_changes_between_members_as_percent_of_their_mean_size": 0.0}, "rev-vdW-DF2 against r²SCAN+rVV10": {"on_each_member's_sign": {"agree": 2, "disagree": 0}, "on_each_pair's_order": {"agree": 1, "disagree": 0}, "mean_difference": -0.01, "mean_absolute_difference_as_percent_of_the_mean_size": 2.9, "mean_absolute_difference_in_changes_between_members_as_percent_of_their_mean_size": 15.4}, "RPBE against r²SCAN+rVV10": {"on_each_member's_sign": {"agree": 2, "disagree": 0}, "on_each_pair's_order": {"agree": 1, "disagree": 0}, "mean_difference": 0.385, "mean_absolute_difference_as_percent_of_the_mean_size": 111.6, "mean_absolute_difference_in_changes_between_members_as_percent_of_their_mean_size": 146.2}}}, {"quantity": "the saddle's energy from the gas, in eV", "methods_and_checks": ["Plane-wave PAW DFT on slabs in the DFT code, with no zero-point terms. A learned potential proposed the structures, r²SCAN+rVV10 converged them, and any other method is a single point on those. This sort of step missed our check against measurements. Against 3 measured activation energies of hydrides' and HCl's sticking on Si(001) and Ge(001), with zero-point terms added and the lowest of our mechanisms for each, r²SCAN+rVV10 was off by 0.33 eV on average (98% of their mean size), and too low in each. On the same structures the error was 0.26 eV (77%) in HSE06-D3(BJ), 0.21 eV (62%) in rev-vdW-DF2, 0.19 eV (57%) in RPBE. An apparent activation energy of sticking is only a rough measure of the saddle's energy from the gas. RPBE has no dispersion term, so can put a state that dispersion binds, as it does a large adsorbed molecule, far too high. The methods' agreement is therefore also counted without it."], "members": [{"member": "Ge, at whichever two nearby dimer atoms give the lowest path (bare Ge and bare Ge)", "note": "Its own record lists a doubt.", "r²SCAN+rVV10": -0.02, "HSE06-D3(BJ)": -0.21, "rev-vdW-DF2": 0.0, "RPBE": 0.89}, {"member": "Si, at whichever two nearby dimer atoms give the lowest path (bare Si and bare Si)", "r²SCAN+rVV10": -0.13, "HSE06-D3(BJ)": -0.33, "rev-vdW-DF2": -0.14, "RPBE": 0.57}], "agreement": {"margin": 0.03, "all methods but RPBE": {"on_each_member's_sign": {"agree": 1, "disagree": 0, "too_close_to_tell": 1}, "on_each_pair's_order": {"agree": 1, "disagree": 0}}, "all methods": {"on_each_member's_sign": {"agree": 0, "disagree": 2}, "on_each_pair's_order": {"agree": 1, "disagree": 0}}, "HSE06-D3(BJ) against r²SCAN+rVV10": {"on_each_member's_sign": {"agree": 1, "disagree": 0, "too_close_to_tell": 1}, "on_each_pair's_order": {"agree": 1, "disagree": 0}, "mean_difference": -0.195, "mean_absolute_difference_as_percent_of_the_mean_size": 260.0, "mean_absolute_difference_in_changes_between_members_as_percent_of_their_mean_size": 9.1}, "rev-vdW-DF2 against r²SCAN+rVV10": {"on_each_member's_sign": {"agree": 1, "disagree": 0, "too_close_to_tell": 1}, "on_each_pair's_order": {"agree": 1, "disagree": 0}, "mean_difference": 0.005, "mean_absolute_difference_as_percent_of_the_mean_size": 20.0, "mean_absolute_difference_in_changes_between_members_as_percent_of_their_mean_size": 27.3}, "RPBE against r²SCAN+rVV10": {"on_each_member's_sign": {"agree": 0, "disagree": 1, "too_close_to_tell": 1}, "on_each_pair's_order": {"agree": 1, "disagree": 0}, "mean_difference": 0.805, "mean_absolute_difference_as_percent_of_the_mean_size": 1073.3, "mean_absolute_difference_in_changes_between_members_as_percent_of_their_mean_size": 190.9}}}, {"quantity": "the adsorption energy, in eV", "methods_and_checks": ["Plane-wave PAW DFT on slabs in the DFT code, with no zero-point terms. A learned potential proposed the structures, r²SCAN+rVV10 converged them, and any other method is a single point on those. This sort of step missed our check against measurements. Against 3 measured activation energies of hydrides' and HCl's sticking on Si(001) and Ge(001), with zero-point terms added and the lowest of our mechanisms for each, r²SCAN+rVV10 was off by 0.33 eV on average (98% of their mean size), and too low in each. On the same structures the error was 0.26 eV (77%) in HSE06-D3(BJ), 0.21 eV (62%) in rev-vdW-DF2, 0.19 eV (57%) in RPBE. An apparent activation energy of sticking is only a rough measure of the saddle's energy from the gas. RPBE has no dispersion term, so can put a state that dispersion binds, as it does a large adsorbed molecule, far too high. The methods' agreement is therefore also counted without it."], "members": [{"member": "Ge, at whichever two nearby dimer atoms give the lowest path (bare Ge and bare Ge)", "note": "Its own record lists a doubt.", "r²SCAN+rVV10": -0.43, "HSE06-D3(BJ)": -0.62, "rev-vdW-DF2": -0.39, "RPBE": 0.29}, {"member": "Si, at whichever two nearby dimer atoms give the lowest path (bare Si and bare Si)", "r²SCAN+rVV10": -0.41, "HSE06-D3(BJ)": -0.61, "rev-vdW-DF2": -0.42, "RPBE": 0.26}], "agreement": {"margin": 0.03, "all methods but RPBE": {"on_each_member's_sign": {"agree": 2, "disagree": 0}, "on_each_pair's_order": {"agree": 0, "disagree": 0, "too_close_to_tell": 1}}, "all methods": {"on_each_member's_sign": {"agree": 0, "disagree": 2}, "on_each_pair's_order": {"agree": 0, "disagree": 0, "too_close_to_tell": 1}}, "HSE06-D3(BJ) against r²SCAN+rVV10": {"on_each_member's_sign": {"agree": 2, "disagree": 0}, "on_each_pair's_order": {"agree": 0, "disagree": 0, "too_close_to_tell": 1}, "mean_difference": -0.195, "mean_absolute_difference_as_percent_of_the_mean_size": 46.4, "mean_absolute_difference_in_changes_between_members_as_percent_of_their_mean_size": null}, "rev-vdW-DF2 against r²SCAN+rVV10": {"on_each_member's_sign": {"agree": 2, "disagree": 0}, "on_each_pair's_order": {"agree": 0, "disagree": 0, "too_close_to_tell": 1}, "mean_difference": 0.015, "mean_absolute_difference_as_percent_of_the_mean_size": 6.0, "mean_absolute_difference_in_changes_between_members_as_percent_of_their_mean_size": null}, "RPBE against r²SCAN+rVV10": {"on_each_member's_sign": {"agree": 0, "disagree": 2}, "on_each_pair's_order": {"agree": 0, "disagree": 0, "too_close_to_tell": 1}, "mean_difference": 0.695, "mean_absolute_difference_as_percent_of_the_mean_size": 165.5, "mean_absolute_difference_in_changes_between_members_as_percent_of_their_mean_size": null}}}, {"quantity": "the reaction energy, in eV", "methods_and_checks": ["Plane-wave PAW DFT on slabs in the DFT code, with no zero-point terms. A learned potential proposed the structures, r²SCAN+rVV10 converged them, and any other method is a single point on those. This sort of step missed our check against measurements. Against 3 measured activation energies of hydrides' and HCl's sticking on Si(001) and Ge(001), with zero-point terms added and the lowest of our mechanisms for each, r²SCAN+rVV10 was off by 0.33 eV on average (98% of their mean size), and too low in each. On the same structures the error was 0.26 eV (77%) in HSE06-D3(BJ), 0.21 eV (62%) in rev-vdW-DF2, 0.19 eV (57%) in RPBE. An apparent activation energy of sticking is only a rough measure of the saddle's energy from the gas. RPBE has no dispersion term, so can put a state that dispersion binds, as it does a large adsorbed molecule, far too high. The methods' agreement is therefore also counted without it."], "members": [{"member": "Ge, at whichever two nearby dimer atoms give the lowest path (bare Ge and bare Ge)", "note": "Its own record lists a doubt.", "r²SCAN+rVV10": -1.74, "HSE06-D3(BJ)": -1.99, "rev-vdW-DF2": -1.49, "RPBE": -0.74}, {"member": "Si, at whichever two nearby dimer atoms give the lowest path (bare Si and bare Si)", "r²SCAN+rVV10": -2.57, "HSE06-D3(BJ)": -2.8, "rev-vdW-DF2": -2.43, "RPBE": -1.6}], "agreement": {"margin": 0.03, "all methods but RPBE": {"on_each_member's_sign": {"agree": 2, "disagree": 0}, "on_each_pair's_order": {"agree": 1, "disagree": 0}}, "all methods": {"on_each_member's_sign": {"agree": 2, "disagree": 0}, "on_each_pair's_order": {"agree": 1, "disagree": 0}}, "HSE06-D3(BJ) against r²SCAN+rVV10": {"on_each_member's_sign": {"agree": 2, "disagree": 0}, "on_each_pair's_order": {"agree": 1, "disagree": 0}, "mean_difference": -0.24, "mean_absolute_difference_as_percent_of_the_mean_size": 11.1, "mean_absolute_difference_in_changes_between_members_as_percent_of_their_mean_size": 2.4}, "rev-vdW-DF2 against r²SCAN+rVV10": {"on_each_member's_sign": {"agree": 2, "disagree": 0}, "on_each_pair's_order": {"agree": 1, "disagree": 0}, "mean_difference": 0.195, "mean_absolute_difference_as_percent_of_the_mean_size": 9.0, "mean_absolute_difference_in_changes_between_members_as_percent_of_their_mean_size": 13.3}, "RPBE against r²SCAN+rVV10": {"on_each_member's_sign": {"agree": 2, "disagree": 0}, "on_each_pair's_order": {"agree": 1, "disagree": 0}, "mean_difference": 0.985, "mean_absolute_difference_as_percent_of_the_mean_size": 45.7, "mean_absolute_difference_in_changes_between_members_as_percent_of_their_mean_size": 3.6}}}]}